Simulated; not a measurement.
{"formula": "ZrW2O8", "space_group": "P-3m1", "property": "Seebeck coefficient against doping and temperature", "of": {"carriers": "holes"}, "method": {"name": "Boltzmann equation at a constant relaxation time, on HSE06's bands with spin–orbit coupling, as our own script fitted them to its levels and r²SCAN's", "program": "The DFT code and BoltzTraP2 26.3.1", "known_error": "In our only tests with gaps over 1 eV in r²SCAN, on three oxides and TiCoSb, whose gaps reach 2.2 eV, it fell short of all 14 measured coefficients, typically by a third."}, "notes": ["BoltzTraP2 interpolated the bands from 116 k-points that symmetry leaves distinct, and misses further points near the edges by about 1 meV.", "Each mass is that of one parabolic band with as many holes and the same conductivity or Seebeck coefficient.", "The values without an axis are for grains of all orientations side by side.", "While one sign of carrier conducts, the coefficient depends on how the relaxation time changes with energy, and not on its length. The second set of values has scattering in proportion to the density of states, which in doped crystals missed measurements by more, nearly always falling short, and sometimes had the wrong sign.", "Doping only moves the Fermi level in the static crystal's bands, which is crude at 10²¹ per cm³. Phonon drag and polarons are left out, and whether the crystal can be so doped or so heated isn't calculated.", "The remaining notes are on the crystal's structure and ground state.", "In a wide-gap oxide of Ti, V, Nb, Ta, Mo or W, the gap in r²SCAN+rVV10 is typically 0 to 15% below the measured edge of absorption, by our tests."], "caution": "Some of these results are doubtful; see the notes after them.", "values": {"net_doping_per_cm3": [1e+18, 1e+19, 1e+20, 1e+21], "seebeck_coefficient_microvolt_per_K": {"300 K": [787, 589, 391, 196], "600 K": [846, 648, 450, 252], "900 K": [882, 684, 485, 287]}, "seebeck_coefficient_with_scattering_by_density_of_states_microvolt_per_K": {"300 K": [752, 554, 356, 169], "600 K": [825, 627, 429, 232], "900 K": [867, 669, 470, 273]}, "seebeck_coefficient_by_axis_microvolt_per_K": {"a": {"300 K": [786, 588, 390, 195], "600 K": [845, 647, 448, 250], "900 K": [883, 685, 487, 289]}, "c": {"300 K": [789, 591, 393, 199], "600 K": [850, 651, 453, 255], "900 K": [878, 680, 482, 283]}}, "conductivity_over_relaxation_time_1e18_per_ohm_m_s": {"300 K": [0.0072, 0.072, 0.72, 6.7], "600 K": [0.0053, 0.053, 0.52, 5.0], "900 K": [0.0041, 0.041, 0.41, 4.0]}, "conductivity_over_relaxation_time_by_axis_1e18_per_ohm_m_s": {"a": {"300 K": [0.0079, 0.079, 0.78, 7.3], "600 K": [0.0057, 0.057, 0.57, 5.4], "900 K": [0.0045, 0.045, 0.44, 4.3]}, "c": {"300 K": [0.0059, 0.058, 0.58, 5.5], "600 K": [0.0044, 0.044, 0.44, 4.2], "900 K": [0.0035, 0.035, 0.34, 3.3]}}, "fermi_level_below_the_valence_band_top_eV": {"300 K": [-0.18, -0.12, -0.06, 0.01], "600 K": [-0.41, -0.29, -0.17, -0.05], "900 K": [-0.66, -0.48, -0.31, -0.12]}, "conductivity_mass_in_electron_masses": {"300 K": [3.9, 3.9, 3.9, 4.2], "600 K": [5.4, 5.4, 5.4, 5.6], "900 K": [6.8, 6.8, 6.9, 7.1]}, "seebeck_mass_in_electron_masses": {"300 K": [9.7, 9.7, 9.7, 9.3], "600 K": [7.7, 7.7, 7.7, 7.4], "900 K": [6.7, 6.8, 6.7, 6.6]}, "highest_power_factor_over_relaxation_time_1e10_W_per_m_K2_s": {"300 K": 26, "600 K": 32, "900 K": 33}, "doping_at_that_power_factor_per_cm3": {"300 K": 1e+21, "600 K": 1e+21, "900 K": 1e+21}, "seebeck_coefficient_at_that_power_factor_microvolt_per_K": {"300 K": 196, "600 K": 252, "900 K": 287}, "gap_of_these_bands_eV": 4.97}, "structure": {"cell": {"a": 5.955, "c": 5.417}, "sites": [["Zr", "1a", 0, 0, 0], ["W", "2d", "1/3", "2/3", 0.3132], ["O", "2d", "1/3", "2/3", 0.631], ["O", "6i", 0.1675, 0.8325, 0.2133]], "relaxed_in": "r²SCAN+rVV10", "starting_structure": "a calculated one from the Alexandria database"}, "ground_state": {"method": "r²SCAN+rVV10", "program": "dft", "energy_above_hull_meV_per_atom": 82, "magnetic_order": "none"}, "notes_on_the_results": {"notes": ["The bands are r²SCAN's, corrected by a fit to HSE06's own levels at 46 k-points. Near the edges the fit misses a point that is left out of it by about 3 meV, on average.", "The bands have a gap of 4.97 eV, against a gap of 3.93 eV in r²SCAN with spin–orbit coupling.", "Within 0.3 eV of their top, the valence bands have maxima at a point near k = (0, 0.33, 0.17) (6 valleys), at Γ (one valley, shared by 2 bands, 0.06 eV lower), at Γ (one valley, 0.12 eV lower), at L (3 valleys, 0.18 eV lower) and further off at other points. Here k is in the reciprocal axes of the conventional cell. Valleys with a barrier of under 15 meV between them count as one.", "The highest power factor is sought among the dopings of 10¹⁷ to 10²¹ per cm³ that give the coefficient the carriers' own sign, and leave the Fermi level within 0.5 eV of the gap. At 300, 600 and 900 K it is still rising at one of those limits.", "The remaining notes are on the crystal's structure and ground state.", "The crystal's relaxation moved far from the starting structure.", "Another structure of this formula, one built by analogy with a form of ZrMo₂O₈, in space group C2/m, lies 20 meV per atom below the crystal."]}, "run_times": {"this_property": ["r²SCAN single point, 2 runs (11 atoms): 5 s (80 k-points) and 13 s (336 k-points) on 4 vCPUs (AMD EPYC).", "r²SCAN single point with band energies, 2 runs (11 atoms, 80 k-points): 7 s (bands at 15 k-points) and 9 s (bands at 52 k-points) on 4 vCPUs (AMD EPYC).", "r²SCAN+SOC single point with band energies, 4 runs (11 atoms, 80 k-points): from 7 s (bands at 7 k-points) to 17 s (bands at 81 k-points) on 16 vCPUs (AMD EPYC), summing to 43 s.", "Gaussian-process model of a hybrid's correction to the bands, 3 runs: 1 to 2 s each on 4 vCPUs (AMD EPYC), summing to 4 s.", "HSE06+SOC single point with band energies, 2 runs (11 atoms, 3×3×3 k-mesh, light settings): 77 s (bands at 17 k-points) and 1.8 min (bands at 22 k-points) on 16 vCPUs (AMD EPYC).", "BoltzTraP2, band interpolation and Boltzmann transport (11 atoms, 12 bands, 116 irreducible k-points): 6 s on 4 vCPUs (AMD EPYC).", "BoltzTraP2, band interpolation and search for valleys (11 atoms, 12 bands, 116 irreducible k-points): 3 s on 4 vCPUs (AMD EPYC).", "Together these used 64 vCPU-minutes."]}}